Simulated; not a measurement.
{"step": "Rh(C2H4)2(acac)* → Rh(C2H4)2* + acac*", "covered_by": "acac*, 3 in the cell, or 1.7 a nm²", "abbreviations": {"acac": "acetylacetonate, C5H7O2"}, "face": "Rh(211)", "about": "Part of a network of reactions for the thermal atomic layer deposition of Rh on itself. The slab was cut from the crystal at rev-vdW-DF2's lattice (a = 3.811 Å), and is 8.4 Å thick, with its lowest 50% of atoms held. It has (111) terraces three atoms wide, between (100) steps. In rev-vdW-DF2's tests of this slab with Cl, CO and an adatom, a finer k-mesh than the energies' moved an energy of adsorption by up to 0.02 eV (1.3%), a wider cell (where the site was the same) by 0.006 eV (0.4%), and more held layers by 0.03 eV (1.7%), where the percentages are of those energies' mean size. The clean slab has no moment in rev-vdW-DF2, but r²SCAN+rVV10 has a magnetic state that is 2 meV an atom lower, which isn't used.", "method": "Plane-wave PAW DFT in our DFT code. rev-vdW-DF2 made the structures and vibrations, from starts that learned potentials proposed, and r²SCAN+rVV10, optB88-vdW and RPBE are single points on those structures. optB88-vdW is close kin to rev-vdW-DF2, so their agreement shows little. RPBE has no dispersion, so it binds large fragments too weakly, to the slab and to each other. A star marks what is adsorbed. Energies are electronic, with no zero-point energy unless they say so. PET-MAD ran with D3 dispersion. The slab is Rh120, with its lowest 60 atoms held, in a cell of 1.78 nm² by 27.5 Å, with a dipole correction. Its k-mesh is 2×2 shifted for structures and 2×2 shifted for energies, which are extrapolated from a Gaussian smearing of 0.2 eV. Each energy had a search for lower electronic states. rev-vdW-DF2's also tested for a magnet, and the other methods have spin only where it found one. In a bond or a structure the slab's atoms are marked (s) and the layer's (l), and z is from the slab's highest atom under the layer alone. Atoms count as bonded within 1.22 times the sum of their covalent radii plus 0.1 Å, and hollows of different stacking aren't told apart. Wavenumbers are with the slab held still, so by the reduced mass the stretch of a bond to one of its atoms is too low, by up to about half where that atom is much the lighter. The layer is held still too, so the stretch of a heavy atom's bond to one of its light atoms can be several times too low. The layer's copies are spectators, and whatever the equation names is added to them. Every structure has that same count, which stay whole on the slab but are arranged anew, and its energy is taken against the layer alone, as its own search arranged it, which needn't be the lowest way. What is added can squeeze the spectators into the rest of a small cell, which can cost more than on a wide face at this coverage. Only a metal atom that is added, bare or in a complex, may bond to spectators, and not if one of its ligands is their like. Any other bond to one counts as another species, and so as another step. Whether such a layer would form, or last at a process's temperature, isn't tested here. Each reactant and product is at its lowest found, in a cell of its own with the whole layer. But Rh(C2H4)2(acac)* was sought by landing the free molecule, so a lower form may lie behind a barrier. A path may pass through such a form, and the values still count from the given one.", "the_layer_alone_in_rev-vdW-DF2": {"copies_by_their_bonds": {"C to 1 Rh (×2); O to 1 Rh (×2)": 2, "C to 1 Rh (×3); O to 1 Rh (×2)": 1}}, "search": "The learned potential PET-MAD began 32 scans, tried tops in 112 further arrangements of the spectators, and refined the lowest. DFT tried 2 of its lowest paths, and a lower one may exist. Moves between sites, of the spectators too, are taken to be faster than the step.", "known_errors": ["Against 15 barriers of small molecules on Ru, Rh, Ir and NiAl, derived from measurements (three are those of functionals that match molecular beams, one of them RPBE), the mean absolute error was 0.41 eV (46% of the mean size) in rev-vdW-DF2, 0.50 (55%) in r²SCAN+rVV10, 0.35 (39%) in optB88-vdW and 0.16 (18%) in RPBE. On average rev-vdW-DF2 put the 7 from the gas 0.56 eV (77%) too low, the 5 splittings on the surface 0.29 eV (31%) too low and the 3 recombinations 0.28 eV (22%) too high. In rev-vdW-DF2, 29 differences between them of over 0.2 eV (0.87 on average) were 58% off, and 86% had the right sign. So rev-vdW-DF2 missed our pass mark (0.2 eV and 25%, with differences under 50% off and 85% right in sign). RPBE met it. Trends between faces are barely tested. No measured case had a halogen, a precursor or a large ligand, or was on Mo or a silicide.", "In all 26 whole reactions that were checked against tabulated enthalpies (of metal halides, carbonyls and RuO₄), all four methods put the way from the gaseous precursor to the film too far uphill, by a mean 1.6 to 1.9 eV a molecule (47% to 57% of the mean size). Their spread doesn't show this error, and how it's shared among the steps is unknown.", "That check is of clean faces. Among spectators only two values were checked, water's binding among O on Ru and CO's barrier to burning among O on Rh (with 0.44 of a layer, against the measured 0.5), and the mean absolute error was 0.18 eV (20% of the mean size) in rev-vdW-DF2, 0.33 (37%) in r²SCAN+rVV10, 0.18 (21%) in optB88-vdW and 0.27 (30%) in RPBE. These are too few for a pass.", "A lower arrangement may exist. A fragment that is no step's reactant has seldom had such a start.", "Of 161 random states and tops on covered faces, a search twice as long from another seed found one lower by over 0.1 eV for 29 (18%), by 1.12 eV at most, and only a higher one for 25. It found one for 1 of the 2 that had none.", "In 14 random cases with no spin in the narrower cells, VASP's r²SCAN+rVV10 gave the saddles' heights over their two ends within 0.008 eV of this program's on average (1.0% of their mean size), and 0.04 eV at worst."], "outcome": "The top is a saddle that was converged on DFT's forces, with a negative curvature along its mode. DFT relaxations from its two sides gave the structures before and after it. Those could stop at 0.05 eV/Å, so either may be a shelf and no true minimum. It's the highest point of a path of several stages, not all of which DFT followed.", "top_above_the_reactants_eV": {"covered": {"rev-vdW-DF2": 0.57, "r²SCAN+rVV10": 0.69, "optB88-vdW": 0.67, "RPBE": 0.41, "range": "0.28 eV, 48% of their mean size (0.12 eV without RPBE)"}, "clean": {"rev-vdW-DF2": 0.44, "r²SCAN+rVV10": 0.53, "optB88-vdW": 0.37, "RPBE": 0.17}}, "top_above_the_free_molecule_eV": {"covered": {"rev-vdW-DF2": -0.81, "r²SCAN+rVV10": -1.33, "optB88-vdW": -0.95, "RPBE": 2.24, "range": "3.57 eV, 268% of their mean size (0.52 eV without RPBE)", "signs": "differ, but only by RPBE's"}, "clean": {"rev-vdW-DF2": -2.32, "r²SCAN+rVV10": -2.85, "optB88-vdW": -2.39, "RPBE": 0.13}}, "rates": {"about": "By transition-state theory, at kT/h over the highest in free energy of the top and the two sides, with no tunnelling, diffusion or count of equivalent paths. Where two fragments meet, a constant is per site, and is to be multiplied by both coverages. The adsorbate's atoms vibrate harmonically on a rigid slab, with imaginary modes and those under 50 cm⁻¹ raised to that, which understates the entropy of what is loosely bound. They leave out the layer's own vibrations and the entropy of its arrangements. The products apart have no energy here, so no rise to them is counted.", "°C": [200, 300, 400], "forward": {"rev-vdW-DF2_zero_point_change_to_the_top_eV": -0.18, "rev-vdW-DF2_prefactor_over_the_top_at_300_°C_per_s": "6.5e+13", "log10_rate_constant_per_s": {"rev-vdW-DF2": [9.5, 10.4, 11.0], "r²SCAN+rVV10": [8.3, 9.4, 10.1], "optB88-vdW": [8.5, 9.5, 10.3], "RPBE": [11.3, 11.8, 12.2], "range": [3.0, 2.4, 2.1], "range_without_RPBE": [1.2, 1.0, 0.9]}}, "from_the_gas": {"about": "Of an ideal gas that is trapped at every collision, and then either leaves or takes this step, on 15 sites a nm². It assumes a free way to where the path begins, which may be a ready hole in the layer, so the real chance may be orders of magnitude lower.", "collisions_per_site_and_s_at_10_Pa": [5000.0, 4600.0, 4200.0], "log10_chance_per_collision_if_the_way_in_is_free": {"rev-vdW-DF2": [0.0, 0.0, -0.1], "r²SCAN+rVV10": [0.0, 0.0, 0.0], "optB88-vdW": [0.0, 0.0, 0.0], "RPBE": [-28.8, -24.9, -22.0], "range": [28.8, 24.9, 22.0], "range_without_RPBE": [0.0, 0.0, 0.1]}}}, "in_rev-vdW-DF2": {"apart": {"Rh(C2H4)2(acac)*": "Rh to 2 Rh; C to 1 Rh (×3); O to 1 Rh (×2)"}, "along_the_path": {"before": {"eV_against_the_top_on_the_structures_mesh": -0.13, "parting_Rh1–O27_Å": 2.25, "bonded": "Rh to 5 Rh; C to 1 Rh (×4); H to 1 Rh (×2); O to 1 Rh"}, "top": {"eV_against_the_top_on_the_structures_mesh": 0.0, "parting_Rh1–O27_Å": 2.81, "bonded": "Rh to 5 Rh; C to 1 Rh (×4); H to 2 Rh; H to 1 Rh; O to 1 Rh"}, "after": {"eV_against_the_top_on_the_structures_mesh": -0.45, "parting_Rh1–O27_Å": 4.24, "bonded": "Rh to 5 Rh; C to 1 Rh (×3); H to 1 Rh; O to 1 Rh"}}, "at_the_top": {"bonds_to_the_slab_Å": {"Rh1–Rh(s)": [2.65, 2.69, 2.83, 2.85, 2.93], "C2–Rh(s)": [2.2], "H4–Rh(s)": [1.95, 2.0], "C8–Rh(s)": [2.25], "H10–Rh(s)": [1.88], "C18–Rh(s)": [2.26], "O19–Rh(s)": [2.07], "C20–Rh(s)": [2.15]}, "own_bonds_Å": {"Rh1–C2": 2.24, "C2–H4": 1.2, "Rh1–C5": 2.14, "C2–C5": 1.42, "Rh1–C8": 2.19, "C8–H10": 1.15, "Rh1–C11": 2.17, "C8–C11": 1.41, "C14–C18": 1.52, "C18–O19": 1.32, "C18–C20": 1.44, "C20–C22": 1.47, "C22–C23": 1.51, "C22–O27": 1.24}, "bader_charge_e": -0.49, "bader_charges_e": {"Rh1": 0.35, "C2": -0.23, "C5": -0.07, "C8": -0.18, "C11": -0.08, "C14": 0.01, "C18": 0.62, "O19": -1.05, "C20": -0.15, "C22": 0.93, "C23": -0.03, "O27": -1.12}, "work_function_eV": {"the_layer_alone": 4.52, "with_it": 3.59}, "wavenumbers_cm-1": "59i 56 69 74 88 101 106 109 127 142 152 160 169 196 206 215 240 279 300 318 328 344 362 384 403 411 476 523 586 589 616 667 752 793 829 854 878 882 899 914 943 961 980 987 992 1001 1059 1102 1154 1164 1165 1198 1239 1272 1302 1305 1319 1338 1382 1404 1410 1413 1422 1425 1452 1593 1763 2369 2806 2890 2946 2981 3009 3016 3019 3034 3041 3090 3093 3097 3132", "to_the_nearest_spectators_Å": ["H21–O(l) 1.97", "C5–H(l) 2.82", "C2–C(l) 3.14"], "structure_Å": "Rh1 0.00 0.00 0.98; C2 2.16 -0.43 1.39; H3 2.18 -1.50 1.66; H4 3.24 -0.09 1.01; C5 1.61 0.52 2.29; H6 1.85 1.58 2.13; H7 1.38 0.26 3.32; C8 -1.03 -1.62 2.03; H9 -0.34 -2.44 2.22; H10 -2.11 -1.95 1.79; C11 -0.97 -0.48 2.86; H12 -1.83 0.19 2.95; H13 -0.28 -0.48 3.70; C14 -4.88 2.74 2.39; H15 -5.11 3.82 2.35; H16 -5.01 2.39 3.43; H17 -5.60 2.20 1.75; C18 -3.46 2.45 1.95; O19 -3.16 1.17 1.83; C20 -2.50 3.51 2.06; H21 -2.91 4.47 2.37; C22 -1.05 3.42 2.29; C23 -0.31 4.74 2.41; H24 -0.11 5.11 1.38; H25 0.65 4.57 2.91; H26 -0.91 5.50 2.92; O27 -0.42 2.36 2.44; Rh(s) -0.14 1.13 -1.46; Rh(s) 0.42 -1.54 -1.47; Rh(s) 2.26 0.20 -0.71; Rh(s) -1.80 -1.96 -0.05; Rh(s) -2.35 0.71 -0.02; Rh(s) 4.83 -0.64 0.01; Rh(s) -2.89 3.33 -0.05; O(l) -3.42 6.31 1.88; H(l) 3.99 1.49 3.46; C(l) 4.57 -2.08 2.56"}}, "notes": ["Rh(C2H4)2(acac)* is bound differently on the clean face (Rh to 2 Rh; C to 1 Rh (×3); H to 1 Rh; O to 1 Rh (×2)), so the two faces' values are of unlike states.", "In RPBE the reactant lies above the free molecule at this structure, so barriers and rates from that state mean little there."], "doubts": ["The barrier to getting through the layer from the gas has no estimate here, and may be what limits this step."], "run_times": ["a search for a fragment's layers with the learned potential PET-MAD (260 atoms): 11,988 s on 16 vCPUs (AMD EPYC).", "anneals by molecular dynamics, and relaxations with a learned potential, and not DFT (162 atoms): 139 s on one shared H100.", "relaxations with a learned potential, and not DFT (162 atoms): 3 s on one shared H100.", "rev-vdW-DF2 relaxation of a slab in our DFT code, 4 runs (162 atoms): 449 to 1,946 s each on 16 vCPUs (AMD EPYC).", "rev-vdW-DF2 single point on a slab in our DFT code, with a search for lower electronic states, 3 runs (162 to 189 atoms): 105 to 2,089 s each on 16 vCPUs (AMD EPYC, Intel Xeon).", "a search for a fragment's poses with the learned potential PET-MAD (147 atoms): 2,095 s on 16 vCPUs (AMD EPYC).", "a search for a step's saddles with the learned potential PET-MAD, 2 runs (147 to 189 atoms): 4,169 to 9,671 s each on 16 vCPUs (Intel Xeon).", "a search for a fragment's poses among spectators with the learned potential PET-MAD (189 atoms): 3,212 s on 16 vCPUs (Intel Xeon).", "rev-vdW-DF2 search for a saddle and its ends in our DFT code, with the learned potential PET-MAD choosing the steps (189 atoms): 8,224 s on 16 vCPUs (Intel Xeon).", "r²SCAN+rVV10 single point on a slab in our DFT code, with a search for lower electronic states, 2 runs (162 to 189 atoms): 385 to 741 s each on 16 vCPUs (AMD EPYC, Intel Xeon).", "optB88-vdW single point on a slab in our DFT code, with a search for lower electronic states, 2 runs (162 to 189 atoms): 247 to 322 s each on 16 vCPUs (Intel Xeon).", "RPBE single point on a slab in our DFT code, with a search for lower electronic states, 2 runs (162 to 189 atoms): 85 to 96 s each on 16 vCPUs (AMD EPYC).", "rev-vdW-DF2 force constants of an adsorbate by finite differences in our DFT code, 5 runs (189 atoms): 2,001 to 8,069 s each on 16 vCPUs (AMD EPYC, Intel Xeon)."]}